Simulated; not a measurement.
{"material": "amorphous SiO₂/largely crystalline HfO₂ with an oxide layer of 50% Cs and 50% Sc", "family": "dipole layers between amorphous silica and largely crystalline hafnia", "design": {"dopant": "Cs", "codopant": "Sc", "share": 50}, "added_cations_1e14_per_cm2": {"Cs": 3.63, "Sc": 3.63}, "method": "Learned potentials made this structure. NEP89 quenched the two films, and PET-MAD relaxed them, and then, with every mass set to 25 u, melted the middle of the stack at 5000 K, held it at 3200 K for 4.5 ps, cooled it to 1400 K in 9 ps and then to 100 K, and relaxed it. r²SCAN at 500 eV (PAW, Γ point, dipole correction) then relaxed it for up to 12 steps, towards 0.12 eV/Å. Atoms tagged 0 stayed where the potentials put them, and those tagged 2 moved as one body. The undoped stacks' and crystalline oxides' values were calculated beforehand in the DFT code, with the same PAW files. A threshold shift is the vacuum step of a blank, which is the same stack with a layer of HfO₂, less this stack's.", "check_against_measurements": "This method missed its check: for six elements, differences between mean shifts were 0.32 V off, where 0.25 was allowed and predicting no change gives 0.44. That supports a large change's direction, and not its size. The other quantities are unchecked. No measured shift was compared for Cs. Measured with Sc alone, in other stacks: −0.05 V for a whole film of its oxide, with fixed charge taken out (Adachi et al., ECS Transactions 11(4), 157, 2007).", "limits": "There is no silicon channel, gate metal or fixed charge, and the layer was put at the interface by hand. The potentials have no explicit long-range electrostatics. PET-MAD's energies favour large dipoles more than r²SCAN's do, so it probably exaggerates differences between layers. The slab's free faces can set its gap. The melt's height is fixed by an assumed volume for each oxide, which the added thickness mostly repeats.", "note": "This is one small glass. Its step scatters from glass to glass by 0.6 to 1.2 V, depending on the layer, so only the mean of many is a prediction. A state's shares are as the DFT code divides it among the atoms, and another division would give other shares.", "zero_of_the_shifts": "The blank only adds HfO₂ to HfO₂, which should shift nothing, yet its vacuum step lies 0.26 ± 0.05 V from that of the stack with no layer, for an unknown cause. So the zero of these shifts is unsure by about that much, and those from the blank were mostly more negative than the measured ones.", "threshold_shift_of_all_cells_V": {"mean": -1.004, "standard_error": 0.094, "cells": 127, "mean_from_the_stack_with_no_layer": -0.738}, "r2SCAN": {"vacuum_step_hafnia_less_silica_eV": -1.689, "slab_gap_eV": 4.005, "highest_filled_state_shares": {"O": 0.93, "Si": 0.0, "Hf": 0.05, "Sc": 0.01, "Cs": 0.02}, "lowest_empty_state_shares": {"O": 0.42, "Si": 0.0, "Hf": 0.56, "Sc": 0.02, "Cs": 0.0}, "threshold_shift_V": 0.673, "largest_force_left_eV_per_angstrom": 0.084, "dopants": {"Cs": {"effective_coordination_number": 6.54, "oxygen_bond_angstrom": 3.131, "share_of_its_oxygens_on_Si": 0.74, "share_of_its_oxygens_on_Hf": 0.35}, "Sc": {"effective_coordination_number": 4.52, "oxygen_bond_angstrom": 2.033, "share_of_its_oxygens_on_Si": 0.53, "share_of_its_oxygens_on_Hf": 0.47}}, "Si_O_Si_bridges": 42, "oxygens_on_one_Si": 12, "O_O_bonds": 0}, "structure_from_the_learned_potentials": {"cell_angstrom": [10.5, 10.5, 30.0], "elements": "O Si O O O Si Si Si Si O O Si O O O O Si O O O O O O Si O Si O O O O O Si O O O O Si O O Si O O Si O Si Si O O O Si Si Si Si O Si Si O Si O O O Si Si O O O O O O O O O O Hf O O O Hf Hf Hf O O O Hf O O O O Hf Hf Hf Hf O Hf Hf O O O O O Hf Hf O O O Hf Hf Hf O O O O O O O Hf O O O O O O O Hf O O Hf Hf Hf O O Hf O O O O Hf O O O O O O Hf Sc Sc Sc O O O Sc Cs O O O Cs O O Cs Cs", "tags": "1001110111111100000110001101011101111010101110000101000111010000011100012222111221212111111121221122212122212222111211122112121221112211221122121111111111111111", "positions_angstrom": [[4.471, 9.796, 12.118], [4.524, 10.298, 5.989], [1.972, 4.996, 6.535], [3.24, 0.028, 9.929], [1.973, 4.899, 10.897], [4.469, 2.723, 12.194], [3.104, 3.962, 7.105], [10.33, 7.195, 16.839], [5.759, 9.182, 11.33], [0.925, 8.658, 10.248], [2.168, 5.642, 14.172], [0.737, 8.955, 11.829], [3.251, 1.649, 12.074], [7.439, 3.352, 13.565], [4.598, 0.019, 7.627], [3.506, 0.895, 5.326], [0.924, 6.164, 7.0], [7.426, 4.479, 6.382], [9.435, 8.549, 8.699], [1.008, 7.673, 12.712], [7.136, 9.865, 11.77], [1.912, 10.171, 6.93], [0.801, 6.593, 8.569], [9.848, 1.529, 6.333], [9.18, 8.25, 17.155], [10.241, 4.268, 17.316], [3.828, 8.836, 5.765], [7.664, 3.262, 10.744], [4.62, 3.964, 6.438], [4.403, 3.331, 13.683], [4.258, 6.192, 10.423], [10.43, 7.563, 9.53], [3.237, 8.404, 8.283], [0.03, 6.801, 15.278], [10.321, 4.89, 13.497], [5.257, 5.603, 12.861], [3.203, 0.143, 11.539], [7.57, 10.186, 7.582], [8.54, 1.411, 12.294], [2.565, 8.672, 6.809], [9.77, 9.634, 12.136], [9.697, 3.078, 6.74], [7.379, 2.57, 12.181], [5.983, 7.694, 11.801], [0.697, 5.402, 14.742], [2.15, 1.126, 6.208], [9.974, 0.565, 7.646], [9.91, 5.659, 6.616], [6.497, 2.114, 6.969], [3.388, 4.824, 10.167], [7.138, 0.727, 6.398], [8.577, 0.013, 11.495], [8.919, 4.444, 7.088], [8.658, 4.427, 8.706], [4.135, 9.626, 8.912], [7.321, 4.411, 9.659], [5.46, 9.208, 9.738], [5.55, 6.19, 11.406], [6.092, 4.233, 8.584], [1.829, 10.111, 12.197], [2.488, 2.455, 7.104], [8.942, 10.105, 8.464], [6.124, 3.7, 7.041], [1.508, 7.546, 6.326], [8.492, 1.073, 5.554], [6.862, 5.652, 10.591], [8.762, 0.265, 9.922], [9.799, 6.653, 10.684], [3.309, 4.565, 8.57], [6.03, 0.002, 5.453], [0.724, 1.404, 5.476], [4.315, 3.68, 10.901], [3.682, 2.756, 22.856], [5.432, 3.873, 23.138], [0.186, 5.283, 22.656], [5.426, 5.244, 24.607], [4.71, 6.677, 15.822], [7.173, 0.189, 20.536], [7.151, 5.602, 20.492], [7.185, 1.29, 24.247], [7.183, 0.034, 22.665], [9.174, 1.297, 20.299], [1.931, 10.494, 24.619], [5.483, 2.818, 19.514], [7.18, 8.007, 22.848], [5.466, 9.402, 21.031], [1.808, 1.271, 20.348], [3.767, 6.925, 18.917], [2.057, 8.206, 19.132], [3.576, 0.38, 20.481], [0.245, 5.206, 20.561], [3.744, 2.162, 16.768], [3.671, 5.284, 22.656], [8.707, 2.896, 19.204], [8.936, 3.872, 23.14], [8.929, 5.247, 24.608], [5.386, 1.386, 20.911], [5.408, 6.685, 20.889], [8.938, 10.494, 24.617], [5.433, 10.495, 24.62], [5.43, 9.125, 23.148], [3.66, 5.448, 20.457], [3.679, 0.032, 22.664], [3.989, 1.678, 18.747], [0.185, 2.757, 22.858], [3.676, 6.535, 24.241], [1.933, 3.874, 23.144], [0.275, 0.088, 20.61], [0.184, 0.035, 22.66], [0.179, 8.009, 22.851], [5.436, 2.437, 24.667], [1.925, 7.687, 24.671], [7.096, 4.15, 19.094], [6.585, 6.704, 18.629], [5.376, 4.149, 21.06], [3.684, 1.288, 24.247], [8.981, 6.538, 20.251], [1.645, 6.601, 20.249], [0.181, 3.951, 18.895], [1.935, 2.437, 24.674], [5.43, 7.685, 24.669], [9.162, 3.066, 17.215], [8.926, 4.062, 20.96], [7.178, 6.538, 24.236], [9.754, 5.806, 17.519], [7.175, 5.283, 22.652], [5.352, 8.14, 19.455], [8.931, 9.125, 23.144], [0.185, 1.286, 24.248], [2.409, 1.202, 15.946], [2.041, 9.301, 21.013], [5.364, 5.533, 17.242], [7.187, 2.758, 22.854], [8.926, 7.687, 24.668], [7.063, 9.332, 19.017], [2.0, 4.23, 21.021], [1.928, 9.125, 23.144], [3.678, 8.008, 22.857], [4.318, 4.417, 18.797], [1.307, 7.568, 17.387], [1.929, 5.245, 24.618], [8.934, 2.438, 24.674], [8.823, 9.376, 21.012], [0.178, 6.539, 24.241], [0.641, 5.866, 11.93], [4.05, 5.336, 14.428], [6.064, 3.248, 15.034], [5.489, 1.646, 16.034], [3.719, 9.455, 18.995], [7.088, 1.624, 18.984], [8.824, 8.264, 19.178], [0.626, 1.984, 13.863], [4.182, 4.074, 16.127], [0.208, 9.211, 19.164], [0.722, 4.317, 16.018], [7.812, 0.053, 16.155], [5.879, 1.914, 12.033], [6.738, 4.692, 16.178], [2.873, 8.923, 15.031], [7.831, 6.593, 14.001]]}, "structure_after_r2SCAN": {"cell_angstrom": [10.5, 10.5, 30.0], "elements": "O Si O O O Si Si Si Si O O Si O O O O Si O O O O O O Si O Si O O O O O Si O O O O Si O O Si O O Si O Si Si O O O Si Si Si Si O Si Si O Si O O O Si Si O O O O O O O O O O Hf O O O Hf Hf Hf O O O Hf O O O O Hf Hf Hf Hf O Hf Hf O O O O O Hf Hf O O O Hf Hf Hf O O O O O O O Hf O O O O O O O Hf O O Hf Hf Hf O O Hf O O O O Hf O O O O O O Hf Sc Sc Sc O O O Sc Cs O O O Cs O O Cs Cs", "tags": "1001110111111100000110001101011101111010101110000101000111010000011100012222111221212111111121221122212122212222111211122112121221112211221122121111111111111111", "positions_angstrom": [[4.502, 9.787, 12.115], [4.524, 10.298, 5.989], [1.972, 4.996, 6.535], [3.242, 0.021, 9.932], [1.975, 4.84, 10.89], [4.502, 2.68, 12.181], [3.104, 3.962, 7.105], [10.416, 7.064, 16.851], [5.775, 9.147, 11.321], [0.936, 8.631, 10.253], [2.22, 5.551, 14.142], [0.753, 8.912, 11.833], [3.272, 1.619, 12.07], [7.453, 3.319, 13.543], [4.598, 0.019, 7.627], [3.506, 0.895, 5.326], [0.924, 6.164, 7.0], [7.426, 4.479, 6.382], [9.435, 8.549, 8.699], [1.003, 7.618, 12.71], [7.166, 9.812, 11.748], [1.912, 10.171, 6.93], [0.801, 6.593, 8.569], [9.848, 1.529, 6.333], [9.317, 8.168, 17.183], [10.326, 4.164, 17.304], [3.828, 8.836, 5.765], [7.679, 3.248, 10.732], [4.62, 3.964, 6.438], [4.461, 3.25, 13.688], [4.251, 6.16, 10.452], [10.426, 7.56, 9.525], [3.237, 8.404, 8.283], [0.122, 6.732, 15.28], [10.349, 4.831, 13.494], [5.287, 5.546, 12.875], [3.22, 0.111, 11.541], [7.57, 10.186, 7.582], [8.56, 1.38, 12.289], [2.565, 8.672, 6.809], [9.794, 9.608, 12.147], [9.697, 3.078, 6.74], [7.402, 2.537, 12.159], [5.959, 7.665, 11.83], [0.753, 5.325, 14.724], [2.15, 1.126, 6.208], [9.974, 0.565, 7.646], [9.91, 5.659, 6.616], [6.497, 2.114, 6.969], [3.396, 4.79, 10.17], [7.138, 0.727, 6.398], [8.599, -0.02, 11.491], [8.919, 4.444, 7.088], [8.658, 4.427, 8.706], [4.135, 9.626, 8.912], [7.323, 4.403, 9.656], [5.457, 9.178, 9.734], [5.55, 6.158, 11.424], [6.092, 4.233, 8.584], [1.866, 10.049, 12.212], [2.488, 2.455, 7.104], [8.942, 10.105, 8.464], [6.124, 3.7, 7.041], [1.508, 7.546, 6.326], [8.492, 1.073, 5.554], [6.864, 5.637, 10.6], [8.783, 0.258, 9.926], [9.796, 6.647, 10.679], [3.309, 4.565, 8.57], [6.03, 0.002, 5.453], [0.724, 1.404, 5.476], [4.332, 3.65, 10.902], [3.837, 2.629, 22.881], [5.588, 3.745, 23.162], [0.341, 5.155, 22.68], [5.581, 5.116, 24.631], [4.764, 6.543, 15.861], [7.334, 0.042, 20.56], [7.279, 5.464, 20.502], [7.34, 1.162, 24.272], [7.338, -0.094, 22.69], [9.348, 1.154, 20.292], [2.086, 10.366, 24.644], [5.634, 2.658, 19.552], [7.335, 7.879, 22.872], [5.604, 9.268, 21.049], [1.988, 1.14, 20.413], [3.899, 6.762, 18.956], [2.193, 8.059, 19.155], [3.742, 0.226, 20.5], [0.394, 5.085, 20.588], [3.836, 2.039, 16.827], [3.826, 5.156, 22.68], [8.864, 2.77, 19.236], [9.091, 3.744, 23.165], [9.084, 5.119, 24.632], [5.547, 1.256, 20.961], [5.554, 6.563, 20.925], [9.093, 10.366, 24.642], [5.588, 10.367, 24.645], [5.585, 8.997, 23.172], [3.798, 5.298, 20.476], [3.834, -0.095, 22.688], [4.154, 1.505, 18.786], [0.34, 2.629, 22.883], [3.831, 6.407, 24.266], [2.088, 3.746, 23.168], [0.447, -0.034, 20.634], [0.339, -0.093, 22.684], [0.334, 7.881, 22.876], [5.591, 2.309, 24.691], [2.08, 7.56, 24.695], [7.248, 3.992, 19.136], [6.688, 6.521, 18.658], [5.523, 4.02, 21.082], [3.839, 1.16, 24.272], [9.113, 6.404, 20.274], [1.781, 6.483, 20.303], [0.319, 3.9, 18.873], [2.09, 2.309, 24.699], [5.586, 7.557, 24.694], [9.296, 2.913, 17.241], [9.1, 3.917, 20.984], [7.333, 6.41, 24.261], [9.757, 5.678, 17.47], [7.33, 5.155, 22.676], [5.494, 7.993, 19.479], [9.086, 8.997, 23.168], [0.34, 1.158, 24.272], [2.484, 1.097, 16.007], [2.2, 9.159, 21.034], [5.428, 5.389, 17.26], [7.342, 2.63, 22.878], [9.081, 7.559, 24.692], [7.218, 9.172, 19.065], [2.144, 4.102, 21.042], [2.084, 8.997, 23.169], [3.833, 7.88, 22.881], [4.438, 4.241, 18.829], [1.393, 7.35, 17.456], [2.084, 5.117, 24.642], [9.089, 2.31, 24.698], [8.986, 9.249, 21.043], [0.334, 6.411, 24.265], [0.635, 5.817, 11.904], [4.095, 5.22, 14.445], [6.12, 3.125, 15.04], [5.557, 1.511, 16.044], [3.864, 9.295, 19.006], [7.247, 1.48, 19.036], [8.994, 8.139, 19.208], [0.754, 1.936, 13.809], [4.266, 3.941, 16.144], [0.371, 9.092, 19.189], [0.797, 4.238, 15.998], [8.087, 0.11, 16.247], [5.908, 1.872, 11.994], [6.806, 4.557, 16.201], [2.944, 8.82, 15.005], [7.87, 6.556, 14.012]]}, "run_times": ["melt and quench of 2 cells with the learned potential PET-MAD, 64 runs (160 atoms): 2,066 to 4,854 s each on 4 vCPUs (AMD EPYC, Intel Xeon).", "r²SCAN relaxation, 127 runs (160 atoms): 124 to 1,353 s each on 16 vCPUs (AMD EPYC, Intel Xeon).", "HSE06 single point, 4 runs (160 atoms): 469 to 1,361 s each on 16 vCPUs (AMD EPYC, Intel Xeon)."]}